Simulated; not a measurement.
{"step": "Al(CH3)3* → Al(CH3)2* + CH3*", "covered_by": "O*, 15 in the cell, or 13.5 a nm²", "face": "Mo(321)", "about": "Part of a network of reactions for the thermal atomic layer deposition of Mo on itself. The slab was cut from the crystal at rev-vdW-DF2's lattice (a = 3.149 Å), and is 8.2 Å thick, with its lowest 45% of atoms held. It has narrow (110) terraces, between close-packed steps. In rev-vdW-DF2's tests of this slab with Cl, CO and an adatom, a finer k-mesh than the energies' moved an energy of adsorption by up to 0.02 eV (0.9%), a wider cell (where the site was the same) by 0.010 eV (0.5%), and more held layers by 0.007 eV (0.4%), where the percentages are of those energies' mean size.", "method": "Plane-wave PAW DFT in our DFT code. rev-vdW-DF2 made the structures and vibrations, from starts that learned potentials proposed, and r²SCAN+rVV10, optB88-vdW and RPBE are single points on those structures. optB88-vdW is close kin to rev-vdW-DF2, so their agreement shows little. RPBE has no dispersion, so it binds large fragments too weakly, to the slab and to each other. A star marks what is adsorbed. Energies are electronic, with no zero-point energy unless they say so. PET-MAD ran with D3 dispersion. The slab is Mo66, with its lowest 30 atoms held, in a cell of 1.11 nm² by 25 Å, with a dipole correction. Its k-mesh is 2×2 shifted for structures and 3×3 for energies, which are extrapolated from a Gaussian smearing of 0.2 eV. Each energy had a search for lower electronic states. rev-vdW-DF2's also tested for a magnet, and the other methods have spin only where it found one. In a bond or a structure the slab's atoms are marked (s) and the layer's (l), and z is from the slab's highest atom under the layer alone. Atoms count as bonded within 1.22 times the sum of their covalent radii plus 0.1 Å, and hollows of different stacking aren't told apart. Wavenumbers are with the slab held still, so by the reduced mass the stretch of a bond to one of its atoms is too low, by up to about half where that atom is much the lighter. The layer is held still too, so the stretch of a heavy atom's bond to one of its light atoms can be several times too low. The layer's copies are spectators, and whatever the equation names is added to them. Every structure has that same count, which stay whole on the slab but are arranged anew, and its energy is taken against the layer alone, as its own search arranged it, which needn't be the lowest way. What is added can squeeze the spectators into the rest of a small cell, which can cost more than on a wide face at this coverage. Only a metal atom that is added, bare or in a complex, may bond to spectators, and not if one of its ligands is their like. Any other bond to one counts as another species, and so as another step. Whether such a layer would form, or last at a process's temperature, isn't tested here. Each reactant and product is at its lowest found, in a cell of its own with the whole layer. But Al(CH3)3* was sought by landing the free molecule, so a lower form may lie behind a barrier. A path may pass through such a form, and the values still count from the given one.", "the_layer_alone_in_rev-vdW-DF2": {"copies_by_their_bonds": {"O to 3 Mo": 7, "O to 4 Mo": 5, "O to 2 Mo": 3}}, "search": "The learned potential PET-MAD began 18 scans and 40 guesses with the bonds half made, tried tops in 64 further arrangements of the spectators, and refined the lowest. DFT tried 2 of its lowest paths, and a lower one may exist. Moves between sites, of the spectators too, are taken to be faster than the step.", "known_errors": ["Against 15 barriers of small molecules on Ru, Rh, Ir and NiAl, derived from measurements (three are those of functionals that match molecular beams, one of them RPBE), the mean absolute error was 0.41 eV (46% of the mean size) in rev-vdW-DF2, 0.50 (55%) in r²SCAN+rVV10, 0.35 (39%) in optB88-vdW and 0.16 (18%) in RPBE. On average rev-vdW-DF2 put the 7 from the gas 0.56 eV (77%) too low, the 5 splittings on the surface 0.29 eV (31%) too low and the 3 recombinations 0.28 eV (22%) too high. In rev-vdW-DF2, 29 differences between them of over 0.2 eV (0.87 on average) were 58% off, and 86% had the right sign. So rev-vdW-DF2 missed our pass mark (0.2 eV and 25%, with differences under 50% off and 85% right in sign). RPBE met it. Trends between faces are barely tested. No measured case had a halogen, a precursor or a large ligand, or was on Mo or a silicide.", "In all 26 whole reactions that were checked against tabulated enthalpies (of metal halides, carbonyls and RuO₄), all four methods put the way from the gaseous precursor to the film too far uphill, by a mean 1.6 to 1.9 eV a molecule (47% to 57% of the mean size). Their spread doesn't show this error, and how it's shared among the steps is unknown.", "That check is of clean faces. Among spectators only two values were checked, water's binding among O on Ru and CO's barrier to burning among O on Rh (with 0.44 of a layer, against the measured 0.5), and the mean absolute error was 0.18 eV (20% of the mean size) in rev-vdW-DF2, 0.33 (37%) in r²SCAN+rVV10, 0.18 (21%) in optB88-vdW and 0.27 (30%) in RPBE. These are too few for a pass.", "A lower arrangement may exist. A fragment that is no step's reactant has seldom had such a start.", "Of 161 random states and tops on covered faces, a search twice as long from another seed found one lower by over 0.1 eV for 29 (18%), by 1.12 eV at most, and only a higher one for 25. It found one for 1 of the 2 that had none.", "In 14 random cases with no spin in the narrower cells, VASP's r²SCAN+rVV10 gave the saddles' heights over their two ends within 0.008 eV of this program's on average (1.0% of their mean size), and 0.04 eV at worst."], "outcome": "In DFT a rough band between a minimum of the reactants and one of the products showed no saddle above both, so the top is the highest minimum on it.", "top_above_the_reactants_eV": {"covered": {"rev-vdW-DF2": 0.0, "r²SCAN+rVV10": -0.01, "optB88-vdW": 0.0, "RPBE": 0.01, "range": "0.02 eV, of values near zero (0.01 eV without RPBE)"}, "clean": {"rev-vdW-DF2": 0.01, "r²SCAN+rVV10": -0.02, "optB88-vdW": 0.04, "RPBE": 0.11}}, "in_rev-vdW-DF2": {"apart": {"Al(CH3)3*": "Al to 1 Mo; C to 2 Mo; Al to a spectator's O", "CH3*": "C to 2 Mo"}, "along_the_path": {"before": {"eV_against_the_top_on_the_structures_mesh": 0.0, "parting_Al1–C2_Å": 2.4, "bonded": "Al to 1 Mo; C to 2 Mo; Al to a spectator's O"}, "top": {"eV_against_the_top_on_the_structures_mesh": 0.0, "parting_Al1–C2_Å": 2.4, "bonded": "Al to 1 Mo; C to 2 Mo; Al to a spectator's O"}, "after": {"eV_against_the_top_on_the_structures_mesh": -0.36, "parting_Al1–C2_Å": 3.5, "bonded": "Al to 1 Mo; C to 2 Mo; Al to a spectator's O (×2)"}}, "at_the_top": {"bonds_to_the_slab_Å": {"Al1–Mo(s)": [2.89], "C2–Mo(s)": [2.33, 2.58]}, "own_bonds_Å": {"Al1–C2": 2.4, "Al1–C6": 1.99, "Al1–C10": 1.94}, "bader_charge_e": 0.53, "bader_charges_e": {"Al1": 2.33, "C2": -0.57, "C6": -0.72, "C10": -0.75}, "work_function_eV": {"the_layer_alone": 6.05, "with_it": 5.19}, "wavenumbers_cm-1": "47 65 113 137 163 189 196 202 254 263 290 334 371 518 553 606 628 639 684 688 707 1188 1198 1250 1360 1370 1391 1403 1415 1428 2809 2839 2913 2918 2930 2987 2999 3008 3026", "to_the_nearest_spectators_Å": ["Al1–O(l) 1.84", "H5–O(l) 2.28", "H7–O(l) 2.38"], "structure_Å": "Al1 0.00 0.00 1.67; C2 -2.35 -0.42 1.88; H3 -2.23 -1.34 2.46; H4 -1.90 0.44 2.43; H5 -3.42 -0.19 2.04; C6 0.43 -1.86 2.24; H7 -0.06 -2.80 1.89; H8 0.10 -1.86 3.30; H9 1.52 -2.02 2.23; C10 0.46 1.46 2.86; H11 0.28 1.14 3.90; H12 1.52 1.74 2.76; H13 -0.14 2.37 2.67; Mo(s) -1.77 -1.33 -0.18; Mo(s) -3.66 0.57 -0.12; O(l) -0.25 0.17 -0.14; O(l) -4.38 1.72 1.22; O(l) -1.03 -4.42 0.43"}}, "notes": ["The clean face's top is no saddle."], "doubts": ["Some of these results are doubtful; see the notes after them."], "notes_on_the_results": {"doubts": ["In rev-vdW-DF2 3 of 4 starts of Al(CH3)3* didn't stay as they were. The lowest of those became Al(CH3)2* + CH3*, 1.86 eV below the given state, which may be short-lived.", "On PET-MAD 39 of 56 starts of Al(CH3)3* broke up, so it may split where it reaches the slab, as most of those starts put it in a ready hole in the layer. Its state is only the lowest that stayed whole.", "In rev-vdW-DF2 1 of 5 starts of Al(CH3)3* on the clean face didn't stay as they were. The lowest of those became Al(CH3)2* + CH3*, 0.77 eV below the given state, which may be short-lived."]}, "run_times": ["a search for a fragment's layers with the learned potential PET-MAD (92 atoms): 1,956 s on 16 vCPUs (AMD EPYC).", "anneals by molecular dynamics, and relaxations with a learned potential, and not DFT (81 atoms): 141 s on one shared H100.", "relaxations with a learned potential, and not DFT (81 atoms): 2 s on one shared H100.", "rev-vdW-DF2 relaxation of a slab in our DFT code, 4 runs (81 atoms): 82 to 130 s each on 16 vCPUs (AMD EPYC).", "rev-vdW-DF2 single point on a slab in our DFT code, with a search for lower electronic states, 3 runs (81 to 94 atoms): 31 to 520 s each on 16 vCPUs (AMD EPYC).", "a search for a fragment's poses with the learned potential PET-MAD (79 atoms): 690 s on 16 vCPUs (AMD EPYC).", "a search for a step's saddles with the learned potential PET-MAD, 2 runs (79 to 94 atoms): 832 to 1,610 s each on 16 vCPUs (AMD EPYC, Intel Xeon).", "a search for a fragment's poses among spectators with the learned potential PET-MAD (94 atoms): 1,150 s on 16 vCPUs (AMD EPYC).", "rev-vdW-DF2 search for a saddle and its ends in our DFT code, with the learned potential PET-MAD choosing the steps (94 atoms): 2,452 s on 16 vCPUs (Intel Xeon).", "r²SCAN+rVV10 single point on a slab in our DFT code, with a search for lower electronic states, 2 runs (81 to 94 atoms): 199 to 585 s each on 16 vCPUs (AMD EPYC, Intel Xeon).", "optB88-vdW single point on a slab in our DFT code, with a search for lower electronic states, 2 runs (81 to 94 atoms): 69 to 76 s each on 16 vCPUs (AMD EPYC).", "RPBE single point on a slab in our DFT code, with a search for lower electronic states, 2 runs (81 to 94 atoms): 53 to 66 s each on 16 vCPUs (AMD EPYC, Intel Xeon).", "rev-vdW-DF2 force constants of an adsorbate by finite differences in our DFT code, 3 runs (94 atoms): 1,018 to 1,397 s each on 16 vCPUs (Intel Xeon)."]}